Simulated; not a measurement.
{"formula": "La2Au3Zn4Sn", "space_group": "P-4m2", "property": "orbital make-up of the electronic states", "method": {"name": "r²SCAN, with Löwdin's projections of the states", "program": "our DFT code", "known_error": "In our tests on 61 crystals, our DFT code and VASP agreed within 0.05 eV on a centre and 1 point on a share nine times in ten, but another choice of orbitals often changes a share by 10 to 60% of itself, and typically moves a centre by 0.1 eV, or by 0.3 for an early metal's d and 0.7 for a metal's p."}, "notes": ["Our DFT code projects the states on free atoms' orbitals, made orthogonal by Löwdin's method, and our own script averages over energy, so counts and shares are approximate.", "A shell's centre is the mean energy of the middle 80% of its filled states, over all its element's atoms, and its marks are the means around their 10% and 90% points. Its count includes its share of the bonds, so a formally empty shell has one too.", "In our tests against measurement (in arXiv:1505.05245 and arXiv:2007.11150), r²SCAN put the d states of Zn and Cd 1.6 to 3.2 eV too high.", "Energies are from the Fermi level, and states are counted down to −12 eV, or −17 for La 5d, Zn 3d, Sn 5s and Sn 5p. A shell may have gaps between its marks, so its centre is a mean and needn't be a level. Weight in a distant band can pull a mark far out, and the centre too.", "Densities of states are of both spins, and are converged to about 5%, except beside narrow peaks and in dips. Those at the Fermi level are averaged over about 0.1 eV, so beside a steep edge they take in its tail.", "The d shell of La is wide enough to take in part of the neighbours' states, so its weight in the filled states and at the Fermi level can be too high.", "The f shell of La is empty in the free atom, so its count is mixed in from other states, and its weight in the filled states and at the Fermi level depends much on the projection.", "These states are calculated without spin–orbit coupling, which would split Au 5d and Sn 5p."], "caution": "Some of these results are doubtful; see the notes after them.", "values": {"filled_shells": {"La 5d": {"electrons_per_atom": 2.4, "centre_eV": -2.3, "lower_mark_eV": -6.5, "upper_mark_eV": -0.2}, "La 4f": {"electrons_per_atom": 0.2, "centre_eV": -1.75, "lower_mark_eV": -5.5, "upper_mark_eV": -0.1}, "Au 5d": {"electrons_per_atom": 9.7, "centre_eV": -4.92, "lower_mark_eV": -6.5, "upper_mark_eV": -3.9}, "Zn 3d": {"electrons_per_atom": 10.0, "centre_eV": -7.47, "lower_mark_eV": -7.7, "upper_mark_eV": -6.6}, "Sn 5s": {"electrons_per_atom": 1.6, "centre_eV": -7.64, "lower_mark_eV": -9.8, "upper_mark_eV": -2.6}, "Sn 5p": {"electrons_per_atom": 3.4, "centre_eV": -3.08, "lower_mark_eV": -6.8, "upper_mark_eV": -0.7}}, "states_at_the_fermi_level_per_eV_per_atom": 0.63, "mean_states_per_eV_per_atom_in_ranges_from_the_fermi_level": {"−1.5 to 0 eV": 0.44, "−0.3 to 0 eV": 0.62, "0 to 0.3 eV": 0.59, "0 to 1.5 eV": 0.44}, "shares_at_the_fermi_level_percent": {"La 5d": 44, "Sn 5p": 6, "La 4f": 5, "Au 5d": 4, "Zn 3d": 1, "Sn 5s": 1, "the rest": 40}, "states_at_the_fermi_level_per_eV_per_atom_of_its_element": {"La 5d": 1.37, "La 4f": 0.14, "Au 5d": 0.08, "Zn 3d": 0.011, "Sn 5s": 0.044, "Sn 5p": 0.4}}, "structure": {"cell": {"a": 4.397, "c": 10.928}, "sites": [["La", "2g", 0, 0.5, 0.2572], ["Au", "1a", 0, 0, 0], ["Au", "2g", 0, 0.5, 0.628], ["Zn", "1c", 0.5, 0.5, 0.5], ["Zn", "1d", 0, 0, 0.5], ["Zn", "2g", 0, 0.5, 0.8586], ["Sn", "1b", 0.5, 0.5, 0]], "relaxed_in": "r²SCAN", "starting_structure": "a calculated one from the Alexandria database"}, "ground_state": {"method": "r²SCAN", "program": "our DFT code", "energy_above_hull_meV_per_atom": 38, "magnetic_order": "none"}, "notes_on_the_results": {"notes": ["Within 1.5 eV of the Fermi level the density of states, per eV and atom and averaged over about 0.1 eV, is highest (0.65) at −0.05 eV. Within 1.5 eV of the Fermi level it is lowest (0.33) at −1.15 eV.", "The rest of the states lies in shells that aren't named, such as most elements' outer s, or in no orbital, as between the atoms. At the Fermi level it is so large that the named shells are a poor description. Most metals' empty p shells aren't projected on, so their neighbours' counts and shares take in part of that weight."]}, "run_times": {"this_property": ["Our DFT code, r²SCAN single point with density of states (10 atoms, 256 k-points, 1,350-point k-mesh for the density of states): 37 s on 16 vCPUs (AMD EPYC)."]}}